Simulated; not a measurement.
{"formula": "SrAs2O6", "space_group": "C2/c", "property": "refractive index and optical absorption", "method": {"name": "r²SCAN by independent particles, moved to HSE06's gap, without excitons, local fields, phonons or spin–orbit coupling", "program": "dft", "known_error": "In our tests on 54 crystals with direct gaps over 1.2 eV, it missed the refractive index measured below the gap by 3% on average, while Abbe numbers were about a quarter too high, and absorption near the edge was often only half the measured."}, "notes": ["The remaining notes are on the crystal's structure and ground state.", "The gap in r²SCAN is typically 20 to 30% too narrow, by our tests."], "values": {"refractive_index_at_long_wavelengths": 1.78, "electronic_permittivity": 3.17, "refractive_index_at_589_nm": 1.8, "refractive_index_at_589_nm_by_polarisation": {"at 65° from c": 1.76, "along b": 1.82, "at 23° from a": 1.83}, "birefringence_at_long_wavelengths": 0.062, "birefringence_at_589_nm": 0.064, "abbe_number": 52, "onset_of_direct_absorption_at_1_per_μm_eV": 5.16, "onset_above_band_gap_eV": 0.3, "onset_of_direct_absorption_at_10_per_μm_eV": 6.28, "direct_absorption_at_589_nm_per_μm": 0, "efficiency_of_an_ideal_solar_cell_0.5_μm_thick_by_direct_absorption_percent": 0.0}, "structure": {"cell": {"a": 7.177, "b": 17.461, "c": 4.956, "beta": 131.12}, "sites": [["Sr", "4e", 0, 0.1477, 0.25], ["As", "4e", 0, 0.5346, 0.25], ["As", "4e", 0, 0.6906, 0.25], ["O", "8f", 0.1582, 0.2668, 0.6578], ["O", "8f", 0.1889, 0.4677, 0.621], ["O", "8f", 0.1931, 0.3829, 0.0587]], "relaxed_in": "r²SCAN", "starting_structure": "a guess, made by putting other elements into another crystal's structure, and relaxing or resizing it with learned potentials"}, "ground_state": {"method": "r²SCAN", "program": "dft", "energy_above_hull_meV_per_atom": 40, "magnetic_order": "none"}, "notes_on_the_results": {"notes": ["Every transition is moved up by 1.17 eV, which makes the least direct gap 4.86 eV, as in HSE06. That is also its band gap.", "The transition across r²SCAN's least direct gap, at Γ, is weak: its Kane energy 2|p|²/m is 0.65 eV, as a mean over polarisations. The first transition at that point whose mean Kane energy is 1 eV or more lies 0.99 eV higher.", "Some polarisation reaches 1 per μm at 4.89 eV, and at 6.00 eV all of them do, a spread of 1.10 eV. The first polarisation lies nearly perpendicular to the ab plane and the last at 23° from a, 76° apart.", "Up to 12 eV, the mean ε₂, smoothed by 0.1 eV, has peaks of 1.9 at 8.2 eV and 4.5 at 11.0 eV.", "The onsets share the error of HSE06's gap. In our tests on crystals other than halides to which it gave 4 to 6 eV, HSE06 missed 14 measured band gaps by 0.4 eV on average, nearly always too narrow, and 28 edges of absorption by as much, either way.", "The remaining notes are on the crystal's structure and ground state.", "The crystal lies 40 meV per atom above another structure of this formula, one from the Materials Project in space group P6_3/mcm."]}, "run_times": {"this_property": ["HSE06 single point with band energies (18 atoms, 32 k-points, bands at 1 k-point): 13 s on 16 vCPUs (AMD EPYC).", "r²SCAN single point with independent-particle optics (18 atoms, 72 k-points, 138 bands, k·p interpolation between the k-points): 86 s on 4 vCPUs (Intel Xeon).", "r²SCAN single point with independent-particle optics (18 atoms, 72 k-points, 1 k-point for the optics, 41 empty bands): 21 s on 4 vCPUs (Intel Xeon).", "Together these used 11 vCPU-minutes."]}}